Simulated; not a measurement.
{"formula": "Ni3Pt", "space_group": "Pnma", "property": "magnetic ground state among collinear orders", "method": {"name": "r²SCAN", "program": "dft", "known_error": "On metals of V to Ni other than oxides and halides in our tests, it told rightly whether a magnet has a net moment or is an antiferromagnet in 82 of 96, made strong magnets' net moments 14% too large on average, and gave moments to 13 of 22 that have no magnetic order. Its competing phases and elements may have used any of our builds. Put on one zero, their energies agreed within 0.13 meV per atom in nine of ten, but about one magnetic run in fifty ended in another state."}, "notes": ["The moments are spins alone, and a site's is that within a sphere whose radius is about 0.4 of its atom's shortest bond.", "A label such as Ni1 counts that element's sites, in the structure's order.", "The values with spin–orbit coupling rest on a further run, with no atom moved and the spins started along c. All the others leave it out.", "Moments that are too large can reverse the polarisation's sign, as they do in iron.", "In our tests r²SCAN made most magnetic metals' net moments too large, a few by over half. A weak moment can be several times too large, and even a large one may not be real."], "caution": "Some of these results are doubtful; see the notes after them.", "values": {"magnetic_order": "ferromagnetic", "kind_of_order_is_decided_in_this_method": true, "net_moment_μB_per_formula_unit": 2.65, "magnetisation_T": 0.64, "site_moments_μB": {"Ni1": 0.75, "Ni2": 0.92, "Pt": 0.29}, "spin_polarisation_at_fermi_level_percent": -57, "with_spin_orbit": {"sizes_of_spin_moments_μB": {"Ni": {"from": 0.78, "to": 0.94}, "Pt": 0.3}, "net_spin_moment_μB_per_formula_unit": 2.73}, "without_it_on_the_same_k_points": {"sizes_of_spin_moments_μB": {"Ni": {"from": 0.81, "to": 0.95}, "Pt": 0.32}, "net_spin_moment_μB_per_formula_unit": 2.8}, "list_of_orders": [{"order": "parallel spins", "energy_meV_per_magnetic_atom": 0}, {"order": "spins opposed in half of the Ni1–Ni2 pairs at 2.53 Å, none of the Ni2–Ni2 pairs at 2.54 Å and half of the Ni1–Ni2 pairs at 2.56 Å (0.3 to 0.9 μB on Ni)", "energy_meV_per_magnetic_atom": 86}, {"order": "spins opposed in all of the Ni1–Ni2 pairs at 2.53 Å, all of the Ni2–Ni2 pairs at 2.54 Å and none of the Ni1–Ni2 pairs at 2.56 Å (0.3 to 0.8 μB on Ni)", "energy_meV_per_magnetic_atom": 104}]}, "measured": ["Measured on Ni0.75Pt0.25 (alloy): saturation moment per atom 0.44 μB."], "structure": {"cell": {"a": 4.487, "b": 8.361, "c": 5.13}, "sites": [["Ni", "4c", 0.0815, 0.25, 0.1245], ["Ni", "8d", 0.2417, 0.5015, 0.871], ["Pt", "4c", 0.0783, 0.25, 0.6118]], "relaxed_in": "r²SCAN", "starting_structure": "a calculated one from the Alexandria database"}, "ground_state": {"method": "r²SCAN", "program": "dft", "energy_above_hull_meV_per_atom": 32}, "notes_on_the_results": {"notes": ["By their coarse meshes of k-points, the list's energies can be several meV off.", "The polarisation is averaged over about 0.1 eV, and is negative since it favours the minority spin.", "The crystal lies 32 meV per atom above another structure of this formula, one from the Materials Project in space group Pm-3m.", "This is the lowest state found from 12 collinear starts. The list's distances and energies, per Ni, are from rougher runs with fewer k-points, on the structure relaxed from parallel spins. With the two compared states relaxed and with the full k-points, the best other state lies 85 meV per Ni higher. The list leaves out further states, from +109 up."]}}